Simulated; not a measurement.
{"formula": "BaAuSbSe3", "space_group": "P2_1/m", "property": "lattice thermal conductivity", "of": {"temperature_K": 300}, "method": {"name": "harmonic phonons by finite displacements in r²SCAN+rVV10", "program": "Our DFT code for the forces and phonopy 4.13 for the interpolation, with our own scripts for the force constants and sums", "known_error": "In our tests of r²SCAN, 11 of 136 crystals with a measured structure had an imaginary mode, and in 7 crystals whose lowest mode was at 20i to 73i cm⁻¹, VASP's lay within 9 cm⁻¹ of it."}, "notes": ["The values leave out spin–orbit coupling.", "The remaining notes are on the crystal's structure and ground state.", "Without spin–orbit coupling, a narrow gap in r²SCAN+rVV10 of a compound of Sb, Te, Hg or Tl can be too wide as well as too narrow.", "With spin–orbit coupling a gap in r²SCAN+rVV10 is usually too narrow, so it needn't be nearer the real one than the gap without."], "caution": "Some of these results are doubtful; see the notes after them.", "structure": {"cell": {"a": 8.507, "b": 4.247, "c": 9.461, "beta": 104.84}, "sites": [["Ba", "2e", 0.1979, 0.25, 0.2574], ["Au", "2e", 0.0894, 0.25, 0.5828], ["Sb", "2e", 0.675, 0.25, 0.1473], ["Se", "2e", 0.1037, 0.25, 0.8773], ["Se", "2e", 0.5562, 0.25, 0.8463], ["Se", "2e", 0.7366, 0.25, 0.4699]], "relaxed_in": "r²SCAN+rVV10", "starting_structure": "a calculated one from the Alexandria database"}, "values": {"conductivity_W_per_m_K": null}, "ground_state": {"method": "r²SCAN+rVV10", "program": "our DFT code", "energy_above_hull_meV_per_atom": 116, "magnetic_order": "none"}, "notes_on_the_results": {"notes": ["No conductivity was calculated, since the Boltzmann equation needs every phonon to be real.", "There are imaginary modes at 8 of the 8 wavevectors that were calculated. The lowest calculated mode is 46i cm⁻¹ at Γ. It has 62% of its kinetic energy on Au and 29% on Se, and moves the atoms mostly along b. Au moves furthest. So the crystal would distort at 0 K, unless zero-point motion prevents it. Heat can make such a structure stable, which harmonic phonons can't show.", "The remaining notes are on the crystal's structure and ground state.", "Started from a learned potential's guess instead, DFT relaxes the crystal into another form, with space group P2_1/m and 27.21 Å³ per atom, which is 40 meV per atom lower, and which the energy above the hull doesn't count."]}, "run_times": {"this_property": ["Our DFT code, r²SCAN+rVV10 single point, 97 runs: from 15 s (12 atoms, 192 k-points) to 2.2 min (24 atoms, 96 k-points) on 16 vCPUs, summing to 1.8 h.", "Our DFT code, r²SCAN DFPT permittivity and Born charges with their ground state (12 atoms, 120 k-points, further k-points of its own for the field's response): 1.7 min on 16 vCPUs (AMD EPYC).", "phonopy, phonon spectrum and thermal properties from given force constants (12 atoms): 8 s on 4 vCPUs (AMD EPYC).", "phonopy, phonon density of states from given force constants (12 atoms): 4 s on 4 vCPUs (AMD EPYC).", "Together these used 29 vCPU-hours."]}}